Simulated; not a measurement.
{"step": "Ge–Ge + H₂ → Ge–H + H–Ge", "site": "one of the stack's own Ge–Ge bonds", "place": "1.1 Å into the Ge from interface 1, Ge(001) under GeO₂", "stack": "GeO₂ on Ge(001)", "series": ["the reactions of one bond (at Ge89–Ge96, one of the stack's own Ge–Ge bonds) in a stack of GeO₂ on Ge(001), by the reagent"], "model": "The clean cell has 193 atoms and is 11.4 × 11.4 Å in the plane. It repeats 18 Å of Ge and 11 Å of amorphous GeO₂, with no vacuum. In the plane the Ge has r²SCAN's lattice constant (a = 5.677 Å). The film is one small, fully bonded network of about 3.6 g/cm³, which stands in for the glass. The channel's atoms with one, two and three bonds to O number 4, 4 and 0 at interface 1, and 1, 4 and 3 at interface 2. The cell is one of 48 networks that were annealed by switching bonds under a model of springs, with six H atoms on chosen sorts of site. The learned potential PET-MAD relaxed the lowest, and r²SCAN chose among eight for a low energy, a clean gap, a small field in the channel and a usual density. The cell was aged until 47 anneals and pushes with PET-MAD proposed nothing that r²SCAN put 0.01 eV lower. r²SCAN then relaxed its atoms and its period. A real interface has many local structures, and this is only one.", "method": "Plane-wave PAW DFT in our DFT code, with waves that fade out about a cutoff of 510 eV and end at 561, the one k-point (¼, ¼, ¼) and 0.01 eV of Gaussian smearing. A model of springs sketched routes for this step, with its possible partners and the sides from which they meet. A learned potential followed those, and proposed 2 routes. The meta-GGA r²SCAN took a single point at each one's top, and relaxed the ends of each, with all atoms free in a fixed lattice. It ran a climbing-image nudged elastic band of five inner images on 1 of them. The screened hybrid HSE06 then relaxed that route's ends and band again. The values in the double range-separated hybrid HISS are single points on HSE06's structures. The values in r²SCAN+rVV10 and the GGA RPBE are single points on r²SCAN's structures. The periodic images of each stage's fitted dipole are removed by this study's own model of layered dielectrics. Every functional's start, top and end were solved with a search for lower electronic states. This is one step at one site of one model, and another mechanism can be lower. The energies have no vibrations, tunnelling or temperature.", "known_errors": "Against 10 measured activation energies of H₂'s reaction with dangling bonds and of the H's loss, with zero-point terms, HSE06 was 0.35 eV off on average (16% of their size). That missed our marks, but beat predicting no change between like cases. The others' mean misses were: HISS 0.36 eV (17%), r²SCAN 0.39 eV (18%). At the Si and Ge of a channel, its barriers counted from H₂ in the gas were on average 0.33 eV too low (21%), and its energies to free an H atom 0.48 eV too high (18%). Some of the measured barriers count from H₂ dissolved in the oxide, which could move that first error by 0.1 eV (6%) either way. Those are all in Si, SiGe, SiC or SiO₂, and no other material's, passivant's or step's energy was checked. In 162 cases drawn at random, a wider search from another seed found a top over 0.1 eV lower in r²SCAN for 11, by up to 1.05 eV (65% of its barrier). In 124 cases, VASP's r²SCAN barrier on the same structures differed by 0.01 eV on average (0.9%).", "notes": ["In r²SCAN another route's start, with the reactants placed otherwise, lies 0.61 eV under this one's, so the barrier from there is that much higher."], "conventions": "The reaction energy is the end's less the start's. Each is this route's own local minimum, with the reactants or the products side by side, and their lowest form can lie well under it. Atoms keep their numbers in the clean stack, but for added ones and the site's own H, which follow those, and z runs across the layers. Each near atom is given in one periodic image, so a bond may cross the cell's edge. An IAO charge is an atom's charge in our DFT code's intrinsic atomic orbitals.", "bonds_in_HSE06": {"broken": ["Ge89–Ge96", "H194–H195"], "formed": ["Ge89–H195", "Ge96–H194"]}, "barrier_eV": {"HSE06": 2.23, "HISS": 2.44, "r²SCAN": 2.12, "r²SCAN+rVV10": 2.11, "RPBE": 2.06}, "reverse_barrier_eV": {"HSE06": 1.63, "HISS": 1.84, "r²SCAN": 1.5, "r²SCAN+rVV10": 1.48, "RPBE": 1.41}, "reaction_energy_eV": {"HSE06": 0.6, "HISS": 0.59, "r²SCAN": 0.62, "r²SCAN+rVV10": 0.63, "RPBE": 0.65}, "eV over the neutral site alone and H₂ in the gas": {"start": {"HSE06": 0.76, "HISS": 0.73, "r²SCAN": 0.72, "r²SCAN+rVV10": 0.62, "RPBE": 1.05}, "top": {"HSE06": 2.99, "HISS": 3.16, "r²SCAN": 2.84, "r²SCAN+rVV10": 2.73, "RPBE": 3.11}, "end": {"HSE06": 1.36, "HISS": 1.32, "r²SCAN": 1.34, "r²SCAN+rVV10": 1.25, "RPBE": 1.7}}, "agreement_of_the_functionals": {"spread_of_the_barrier": "0.38 eV, or 17% of HSE06's barrier", "all_give_the_reaction_energy_one_sign": true}, "paths": {"HSE06": {"distance_along_it_angstrom": [0.0, 1.06, 2.05, 3.54, 4.85, 6.74, 7.83], "uncorrected_energy_eV": [0.0, 0.0, 0.01, 0.27, 2.23, 0.68, 0.61], "lengths_angstrom": {"Ge89–Ge96": [2.53, 2.53, 2.52, 2.55, 3.08, 3.43, 3.51], "Ge89–H195": [2.54, 3.17, 2.72, 2.41, 1.84, 1.54, 1.53], "Ge96–H194": [2.73, 2.61, 2.63, 2.32, 1.73, 1.57, 1.57], "H194–H195": [0.75, 0.75, 0.74, 0.74, 1.2, 2.05, 2.0]}}, "r²SCAN": {"distance_along_it_angstrom": [0.0, 1.05, 2.06, 3.44, 4.81, 6.22, 7.86], "uncorrected_energy_eV": [0.0, 0.0, 0.01, 0.24, 2.12, 0.84, 0.62], "lengths_angstrom": {"Ge89–Ge96": [2.53, 2.53, 2.53, 2.56, 3.09, 3.4, 3.53], "Ge89–H195": [2.54, 3.17, 2.65, 2.49, 1.83, 1.56, 1.53], "Ge96–H194": [2.73, 2.61, 2.64, 2.31, 1.74, 1.57, 1.56], "H194–H195": [0.74, 0.74, 0.74, 0.74, 1.19, 2.04, 1.99]}}}, "hydrogen's_vibrations_in_r²SCAN": {"moving_atoms_with_all_others_held": ["H194", "H195"], "harmonic_modes_per_cm": {"start": [222, 356, 463, 573, 709, 4287], "top": ["1123i", 641, 806, 948, 1194, 1537], "end": [490, 727, 743, 1067, 1901, 2127], "H₂ in the gas": [4437]}, "zero_point_energy_to_add_eV": {"barrier": {"H": -0.092, "D": -0.065}, "top_over_H₂_in_the_gas": {"H": 0.04, "D": 0.03}, "reverse_barrier": {"H": -0.12, "D": -0.085}, "reaction_energy": {"H": 0.028, "D": 0.02}}}, "rates": {"about": "Estimates as (kT/h) exp(−barrier/kT), with any zero-point term above, and with no entropy or tunnelling. They are for atoms that already lie as at that end, so the supply of a reactant isn't in them. A barrier under 0.15 eV has none, nor has a path with no top between its ends, or an end that is held or that lies over a dip. The isotope ratio is from the harmonic partition functions of the modes above. An error of 0.1 eV is a factor of 18 at 125 °C, and of 6 at 400 °C.", "forward at 125 °C": {"log10_per_second": {"HSE06": -14.1, "HISS": -16.8, "r²SCAN": -12.8, "r²SCAN+rVV10": -12.6, "RPBE": -12.0}, "spread_in_decades": 4.8, "rate_over_that_with_D_for_every_moving_H": 3.7}, "forward at 400 °C": {"log10_per_second": {"HSE06": -2.9, "HISS": -4.4, "r²SCAN": -2.0, "r²SCAN+rVV10": -2.0, "RPBE": -1.6}, "spread_in_decades": 2.8, "rate_over_that_with_D_for_every_moving_H": 2.6}, "reverse at 125 °C": {"log10_per_second": {"HSE06": -6.2, "HISS": -8.9, "r²SCAN": -4.5, "r²SCAN+rVV10": -4.3, "RPBE": -3.4}, "spread_in_decades": 5.5, "rate_over_that_with_D_for_every_moving_H": 3.0}, "reverse at 400 °C": {"log10_per_second": {"HSE06": 1.8, "HISS": 0.3, "r²SCAN": 2.8, "r²SCAN+rVV10": 3.0, "RPBE": 3.5}, "spread_in_decades": 3.2, "rate_over_that_with_D_for_every_moving_H": 2.0}}, "electrons_in_HSE06": {"gap of Ge, eV": 0.67, "start": {"iao_charges": {"H194": 0.04, "H195": -0.03, "Ge89": 0.46, "Ge96": 0.46}}, "top": {"iao_charges": {"H194": 0.02, "H195": -0.21, "Ge89": 0.65, "Ge96": 0.46}, "localised orbitals over the valence edge of Ge": [{"eV": -0.58, "spin": "both", "filling": 1.0, "largest_shares": {"H195": 0.09, "Ge86": 0.05, "Ge96": 0.04, "H194": 0.04}}]}, "end": {"iao_charges": {"H194": -0.14, "H195": -0.12, "Ge89": 0.58, "Ge96": 0.56}}}, "ends_in_HSE06": {"start": [{"atom": "H194", "bonds_angstrom": {"H195": 0.747}}, {"atom": "H195", "bonds_angstrom": {"H194": 0.747}}, {"atom": "Ge89", "bonds_angstrom": {"O192": 1.783, "Ge86": 2.416, "Ge83": 2.476, "Ge96": 2.525}, "bond_angles_degrees": [101.9, 104.1, 106.9, 108.4, 112.8, 122.0]}, {"atom": "Ge96", "bonds_angstrom": {"O150": 1.773, "Ge87": 2.415, "Ge88": 2.448, "Ge89": 2.525}, "bond_angles_degrees": [105.2, 106.1, 106.6, 110.4, 113.9, 114.1]}], "end": [{"atom": "H194", "bonds_angstrom": {"Ge96": 1.567}}, {"atom": "H195", "bonds_angstrom": {"Ge89": 1.527}}, {"atom": "Ge89", "bonds_angstrom": {"H195": 1.527, "O192": 1.802, "Ge86": 2.434, "Ge83": 2.468}, "bond_angles_degrees": [94.8, 99.3, 108.0, 109.2, 118.0, 127.3]}, {"atom": "Ge96", "bonds_angstrom": {"H194": 1.567, "O150": 1.773, "Ge87": 2.376, "Ge88": 2.403}, "bond_angles_degrees": [91.4, 91.9, 100.6, 110.2, 125.9, 128.5]}]}, "near_atoms_in_HSE06_angstrom": {"start": {"H195": [0.18, -0.95, -0.5], "H194": [-0.08, -1.57, -0.16], "Ge89": [-0.59, 1.4, -1.11], "O192": [-0.64, 2.07, 0.54], "O141": [0.99, 0.32, 1.94], "Ge126": [0.94, -1.41, 2.15], "Ge131": [-0.39, 1.37, 2.11], "O156": [-0.7, -2.01, 1.85], "Ge83": [1.46, 0.4, -2.06], "O145": [2.1, -1.94, 0.93], "Ge96": [-2.31, -0.45, -1.27], "Ge92": [2.86, -0.98, -0.44], "Ge122": [-2.2, -1.08, 1.93], "O146": [-1.76, 0.43, 2.69], "O150": [-2.9, -0.74, 0.37], "Ge88": [-1.34, -2.42, -2.34], "H99": [0.45, -3.6, 0.31], "Ge75": [0.13, -0.99, -3.68], "Ge91": [-0.16, -4.09, -0.98], "Ge86": [-1.43, 3.25, -2.42], "Ge87": [-4.19, 0.49, -2.46], "O182": [-2.99, 4.16, 0.56], "Ge78": [-2.86, 1.94, -3.89], "Ge72": [-1.34, 0.44, -5.1], "Ge93": [-5.46, 1.79, -0.89], "O181": [-5.09, -2.95, 0.37], "Ge80": [-2.83, -3.79, -3.69]}, "top, those over 0.1 Å from the start": {"H195": [0.0, 0.0, 0.0], "H194": [-0.96, -0.04, -0.72], "Ge89": [-0.25, 1.52, -1.0], "O192": [-0.46, 2.33, 0.57], "O141": [0.99, 0.44, 2.22], "Ge126": [0.84, -1.29, 2.08], "Ge131": [-0.38, 1.51, 2.11], "O156": [-0.8, -1.85, 1.71], "Ge83": [1.53, 0.38, -2.19], "O145": [1.95, -1.83, 0.83], "Ge96": [-2.48, -0.58, -1.34], "Ge122": [-2.29, -0.93, 1.83], "O146": [-1.86, 0.63, 2.49], "O150": [-3.11, -0.71, 0.31]}, "end, those over 0.1 Å from the start": {"H195": [-0.98, 0.59, -0.13], "H194": [-1.57, 0.31, -2.02], "Ge89": [-0.23, 1.73, -0.8], "O192": [0.03, 2.65, 0.73], "O141": [1.1, 0.35, 1.78], "Ge126": [0.84, -1.36, 1.94], "Ge131": [-0.11, 1.58, 2.1], "O156": [-0.8, -1.76, 1.46], "O145": [1.96, -1.98, 0.73], "Ge96": [-2.63, -0.73, -1.51], "Ge122": [-2.21, -0.74, 1.69], "O146": [-1.64, 0.76, 2.42], "O150": [-3.03, -0.4, 0.19], "Ge88": [-1.31, -2.57, -2.31], "H99": [0.39, -3.73, 0.45], "Ge91": [-0.16, -4.18, -0.89], "Ge86": [-1.46, 3.17, -2.34], "Ge87": [-4.4, 0.42, -2.6]}}, "run_times": ["r²SCAN relaxation in our DFT code (193 atoms): 119 s on 16 vCPUs (AMD EPYC).", "r²SCAN single point with a search for lower states in our DFT code, 4 runs (193 to 195 atoms): 157 to 283 s each on 16 vCPUs (AMD EPYC, AMD EPYC 9R45, Intel Xeon 6975P-C).", "sketches of the reaction's routes from a model of springs: 2 s on 2 vCPUs (Intel Xeon).", "searches for saddles and their ends with a learned potential, and not DFT (195 atoms): 22 s on one shared H100.", "r²SCAN single point in our DFT code, 2 runs (195 atoms): 47 to 68 s each on 16 vCPUs (AMD EPYC).", "r²SCAN relaxation of a reaction's end in our DFT code, 4 runs (195 atoms): 228 to 454 s each on 16 vCPUs (AMD EPYC, Intel Xeon).", "r²SCAN elastic band in our DFT code (195 atoms): 692 s on 32 vCPUs (AMD EPYC).", "HSE06 relaxation in our DFT code (193 atoms): 317 s on 32 vCPUs (AMD EPYC).", "HSE06 single point with a search for lower states in our DFT code (193 atoms): 48 s on one H200.", "HSE06 relaxation of a reaction's end in our DFT code, 2 runs (195 atoms): 279 to 548 s each on 32 vCPUs (Intel Xeon).", "HSE06 elastic band in our DFT code (195 atoms): 12,588 s on 32 vCPUs (Intel Xeon).", "HSE06 single point with a search for lower states in our DFT code, 3 runs (195 atoms): 888 to 2,471 s each on 32 vCPUs (AMD EPYC, AMD EPYC 9755, Intel Xeon).", "HISS single point with a search for lower states in our DFT code, 3 runs (195 atoms): 1,851 to 2,145 s each on 32 vCPUs (AMD EPYC 9755, Intel Xeon).", "HISS single point with a search for lower states in our DFT code (193 atoms): 60 s on one H200.", "RPBE single point with a search for lower states in our DFT code, 4 runs (193 to 195 atoms): 150 to 310 s each on 16 vCPUs (AMD EPYC, Intel Xeon 6975P-C, Intel Xeon Platinum 8488C).", "r²SCAN+rVV10 single point with a search for lower states in our DFT code, 4 runs (193 to 195 atoms): 207 to 345 s each on 16 vCPUs (AMD EPYC, AMD EPYC 9755, Intel Xeon 6975P-C).", "r²SCAN displacements of hydrogen in our DFT code, 3 runs (195 atoms): 701 to 968 s each on 16 vCPUs (AMD EPYC 9755, Intel Xeon 6975P-C, Intel Xeon Platinum 8488C)."]}